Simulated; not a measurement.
{"formula": "Ti2NbZn2", "space_group": "P-1", "property": "optical response and colour of a metal", "method": {"name": "r²SCAN", "program": "dft", "known_error": "In our tests on 21 metals, its reflectance near 633 nm missed the measured one by 4 percentage points in the median, but by 19 to 28 in copper, TiN and AuAl₂, and in an earlier test by 38 in VN."}, "notes": ["The spectrum is that of independent particles, without local fields or spin–orbit coupling. The free electrons' damping isn't calculated, but taken as 0.1 eV. The transitions between bands are smeared by 0.1 eV, and their lifetimes, which would smooth peaks and dips, are left out.", "A reflectance is a flat surface's at normal incidence, and the colour is that of its mirror reflection in daylight. They and ε are means over polarisations. The film is free-standing and has that mean ε, and the sunlight is AM1.5G. The sphere is far smaller than the wavelength, and a value for a range is a mean over photon energy.", "The lowest plasmon is taken as the first energy at which ε₁ rises through zero with an ε₂ under 2, or under 5 if that zero is sharp. The strongest peak of energy loss can lie far higher. Over 8 eV ε₁ often grazes zero, so the plasmon can be many eV wide, and another zero could have counted. Its energy hasn't been tested against measurement."], "structure": {"cell": {"a": 4.836, "b": 5.268, "c": 7.415, "alpha": 107.33, "beta": 92.28, "gamma": 115.79}, "sites": [["Ti", "2i", 0.0034, 0.3787, 0.1466], ["Ti", "2i", 0.3677, 0.3607, 0.6298], ["Nb", "2i", 0.2049, 0.9936, 0.2415], ["Zn", "2i", 0.2048, 0.7745, 0.545], ["Zn", "2i", 0.4261, 0.2249, 0.9561]], "relaxed_in": "r²SCAN", "starting_structure": "a calculated one from the Alexandria database"}, "values": {"unscreened_plasma_energy_of_free_electrons_eV": 2.58, "least_unscreened_plasma_energy_over_polarisations_eV": 2.23, "polarisation_of_plasmon_and_onset": "in the direction in which the crystal conducts best", "lowest_plasmon_eV": 16.05, "interband_onset_eV": null, "reflectance_percent": {"450 nm": 55, "550 nm": 56, "633 nm": 56, "650 nm": 56}, "permittivity_at_633_nm": {"ε1": 0.57, "ε2": 24}, "interband_ε2": {"0.5 eV": 82, "0.75 eV": 55, "1 eV": 41, "1.25 eV": 35, "1.5 eV": 29, "2 eV": 24, "3 eV": 18, "5 eV": 6.6}, "colour_CIELAB": {"L*": 79, "a*": 0, "b*": 1, "C*": 1}, "sunlight_absorbed_by_an_opaque_piece_percent": 40, "daylight_through_a_10_nm_film_percent": 19, "width_of_hyperbolic_range_eV": 0.0, "absorption_of_a_small_sphere_in_water_um2_per_um3": {"400 to 700 nm": 12, "700 to 1350 nm": 4.6}, "mean_interband_ε2_from_800_to_2500_nm": 45}, "ground_state": {"method": "r²SCAN", "program": "dft", "energy_above_hull_meV_per_atom": 115, "magnetic_order": "none"}, "notes_on_the_results": {"notes": ["The free electrons' plasma energy is 2.58 eV (3.0 at 35° from b, 2.5 at 25° from c and 2.2 at 20° from a). The plasmon is given for light polarised in the direction in which the crystal conducts best. That polarisation's ε₁ first rises through zero at 0.76 eV, but with an ε₂ of 56 that is too damped to count as a plasmon. The lowest zero that is sharp, or has little loss, is the plasmon at 16.05 eV.", "For light polarised in the direction in which the crystal conducts best, the ε₂ of the transitions between bands is already over 1 at 0.3 eV, the lowest energy that is looked at, so no onset is given. A clear window, in which it stays under 1 just above the plasmon, is looked for only where the plasmon lies under 5 eV.", "At 633 nm, by axis, ε is −4.8 + 29i at 23° from b, 2.3 + 22i at 9° from c and 4.2 + 22i at 10° from a. Depending on the polarisation, the reflectance runs from 52 to 62%, a contrast of 10 points.", "The absorption of a small sphere of it in water has no strong, clear peak between 0.5 and 5 eV, but rises to 79 μm² per μm³ by 5 eV. The sphere's plasmon needs ε₁ near −3.5 and a small ε₂.", "From 0.68 eV to 2.66 eV, ε₁ is negative for one polarisation and positive for another, and that is the widest of several such stretches. But to count as hyperbolic it has to be larger in size than ε₂ in both, and no such range is 0.05 eV wide. Within that stretch it comes nearest at 1.04 eV, where ε is −13 + 36i at 41° from c and 11 + 48i at 40° from b."]}, "run_times": {"this_property": ["r²SCAN single point with independent-particle optics (10 atoms, 400 k-points, 141 bands, k·p interpolation between the k-points): 67 s on 16 vCPUs (AMD EPYC)."]}}